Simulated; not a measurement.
{"formula": "NaBiCo2F8", "space_group": "Cmmm", "property": "magnetic ordering temperature, exchange couplings and magnons", "method": {"name": "r²SCAN+U (U = 2.3 eV on Co) fit to collinear orders' energies, with a classical Monte Carlo", "program": "The DFT code and UppASD 6.0.2", "known_error": "On oxides and fluorides with a U it was mostly too low, and came within a quarter of the measured ordering temperature for 7 of 9 in our first test but only 1 of 11 in a second, where it gave 0.1 to 2 times the measured one, and it was far too high for a ferromagnetic iodide."}, "notes": ["The couplings are from the energies of collinear orders, with the relaxed crystal held. 16 runs were made, in cells of up to 24 atoms. The k-meshes have 30 to 72 points.", "The Curie–Weiss temperature is much rougher than an ordering temperature, and can have the wrong sign where couplings compete.", "With the same couplings, quantum spins S would have mean-field and Curie–Weiss temperatures (S + 1)/S times as large as these classical ones.", "With a U the couplings and magnons may still be too strong. Classical spins order too low, which can hide that in the temperature.", "The values leave out spin–orbit coupling.", "The remaining notes are on the crystal's structure and ground state.", "In our tests on five chlorides and bromides, the gap in r²SCAN with a U was up to 1.5 eV too narrow. We have tested no fluoride, whose gap may be several eV too narrow.", "With spin–orbit coupling a gap in r²SCAN+U is usually too narrow, so it needn't be nearer the real one than the gap without.", "r²SCAN+U can choose the wrong magnetic order, or give one to a crystal that really has none."], "caution": "Some of these results are doubtful; see the notes after them.", "structure": {"cell": {"a": 7.069, "b": 7.109, "c": 6.648}, "sites": [["Na", "2a", 0, 0, 0], ["Bi", "2d", 0, 0, 0.5], ["Co", "4l", 0, 0.5, 0.2354], ["F", "4i", 0, 0.3188, 0], ["F", "4j", 0, 0.3224, 0.5], ["F", "8o", 0.2154, 0, 0.2509]], "relaxed_in": "r²SCAN+U (U = 2.3 eV on Co)", "starting_structure": "a calculated one from the Alexandria database"}, "values": {"neel_temperature_K": null}, "ground_state": {"method": "r²SCAN+U", "program": "dft", "energy_above_hull_meV_per_atom": 72, "magnetic_order": "antiferromagnetic"}, "notes_on_the_results": {"notes": ["The fit is too poor for any of the figures below to be given as a value. Such a misfit comes from couplings of more than two spins, from orbitals that are filled differently in different orders, or from longer couplings than could be fitted.", "They are fitted to E = −Σ J e·e over pairs of unit vectors, so a positive J favours parallel spins. There are 7 couplings, out to 7.1 Å, which take in those of longer bonds. Of the couplings, 5 are too small to tell from none, and taken as none. The fit misses the energies by 0.21 meV per spin, where those energies span 3.4 meV per spin. The spins are Co 3.0 μB, by the orders' net moments.", "The chief couplings in meV, each with the first atom's number of such neighbours and how their spins lie: Co–Co +0.38 (1 at 3.13 Å, parallel), −2.70 (1 at 3.52 Å, opposed).", "All of one atom's couplings add up to: Co +3.08 meV. In such a sum each counts as positive where it favours this order. In the model, parallel spins lie 2.7 meV per spin above this order, with the structure held.", "In the model this order is stable against every small turn, so no spiral, canting or other order lies lower.", "In a classical Monte Carlo (UppASD) it orders at 0.27 K, against 12 K in mean field. Its couplings of over a twentieth of the strongest join the spins only into chains. The Monte Carlo's figure then rests on what little holds the order together, and on the shape of the sample that was simulated, so it isn't given as a value. Whether and where the real crystal orders would also depend on quantum fluctuations and on the anisotropy, which is left out. The Curie–Weiss temperature is −9.0 K for these classical spins.", "Magnons, by UppASD's linear spin-wave theory without anisotropy: their band is 1.4 meV wide, and long waves travel at 0.64 km/s in the fastest direction. The long waves' speed in the slowest direction couldn't be settled."]}, "run_times": {"this_property": ["r²SCAN+U single point, 16 runs (spin-polarised): from 9 s (12 atoms, 72 k-points) to 43 s (24 atoms, 30 k-points) on 4 vCPUs (Intel Xeon), summing to 7.0 min.", "UppASD, classical Heisenberg Monte Carlo temperature scan with the model's ground state and spin waves (4 spins and 4 couplings per cell, supercells of some thousands of spins): 31 s on 16 vCPUs (AMD EPYC).", "Together these used 36 vCPU-minutes."]}}